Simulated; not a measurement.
{"conductor": "TaN (WC type)", "boundary": "(10-11) twin boundary", "disorientation_deg": 83, "series": ["The resistance of grain boundaries in TaN (WC type): twins by 180° on planes through [1-210]", "The resistance of grain boundaries in TaN (WC type): twins by 180° about the boundary's normal", "The resistance of the (10-11) twin boundary in WC type conductors"], "method": "Landauer transmission at zero bias between two semi-infinite perfect crystals, from plane-wave PAW DFT in our DFT code, in r²SCAN, PBEsol, LAK (the meta-GGA of Lebeda, Aschebrock and Kümmel) and PBEsol+SOC (with spin–orbit coupling), all on one structure. The junction's potential comes from a slab of 76 atoms, with about 25 Å or more of each crystal, k-points that span 57 Å or more, Fermi–Dirac occupations at 300 K and no search for lower electronic states. Each crystal's potential comes from a bulk run of its own. The plane waves fade out smoothly around 510 eV in r²SCAN, 480 eV in PBEsol, 570 eV in LAK and 480 eV in PBEsol+SOC. The conductance per area, G, is averaged over the electrons' energies at 300 K, with the atoms at rest, and is summed over 879 inequivalent k-points in r²SCAN, which the program refined. With G₁ and G₂ the perfect crystals' ballistic conductances, the specific resistance is 1/G − (1/G₁ + 1/G₂)/2, a formula that takes the arriving electrons' directions to be randomised. 1 fΩ m² is 10⁻¹⁵ Ω m². In r²SCAN, PBEsol, LAK and PBEsol+SOC we left out the program's second self-consistent run, at 300 K and on refined k-points.", "structure_found_by": "The clean boundary is flat, ordered and at 0 K. 859 trials on interatomic potentials, ranked by the learned potential PET-MAD, proposed its forms, at the crystal's own composition. r²SCAN relaxed the best in a periodic bicrystal, whose boundaries are about 16 Å apart, and this is the lowest that ended soundly, or the simplest that ties with it. It was then set between two perfect crystals at r²SCAN's lattice, which were held at the offset of that bicrystal's grains, and r²SCAN relaxed the 23 Å between them again, in a slab with about 7 Å or more of each.", "tests": "On 15 ordered grain boundaries in 11 conductors, 25 Å of each crystal in the slab changed the resistance by at most 0.5%. Relaxing a region about 10 Å thicker around each of those boundaries changed its resistance by at most 2%. As a second code, SIESTA with TBtrans repeated 200 of our smaller ordered boundaries in PBEsol, on the same structures and by the same formula. Of those, 95 had a guest, and 183 were drawn at random. It gave no result on 2 more. Our DFT code's whole resistance differed from SIESTA's by a median 1.3%, and by at most 20%.", "lab_check": "We found no usable measurement of the resistance of a boundary or fault in such a compound. On elemental metals' clean boundaries this method missed its lab check, as in earlier studies, since real polycrystals resisted up to several times as much.", "doubts": ["Some of these results are doubtful; see the notes after them."], "results": {"r²SCAN": {"specific_resistance_fOhm_m2": 59.9, "conductance_per_fOhm_m2": 0.01079, "perfect_crystal's_ballistic_conductance_per_fOhm_m2": 0.0305, "percent_of_channels_reflected": 64.6, "program's_estimate_of_the_k_sum's_error_in_the_conductance_percent": 1.0}, "PBEsol": {"specific_resistance_fOhm_m2": 35.2, "conductance_per_fOhm_m2": 0.01669, "perfect_crystal's_ballistic_conductance_per_fOhm_m2": 0.0404, "percent_of_channels_reflected": 58.7, "program's_estimate_of_the_k_sum's_error_in_the_conductance_percent": 1.0}, "LAK": {"specific_resistance_fOhm_m2": 74.3, "conductance_per_fOhm_m2": 0.008737, "perfect_crystal's_ballistic_conductance_per_fOhm_m2": 0.0249, "percent_of_channels_reflected": 64.9, "program's_estimate_of_the_k_sum's_error_in_the_conductance_percent": 1.0}, "PBEsol+SOC": {"specific_resistance_fOhm_m2": 118, "conductance_per_fOhm_m2": 0.005593, "perfect_crystal's_ballistic_conductance_per_fOhm_m2": 0.0165, "percent_of_channels_reflected": 66.1, "program's_estimate_of_the_k_sum's_error_in_the_conductance_percent": 1.0}}, "range_across_methods_as_percent_of_their_mean": 115.4, "resistivity_that_one_such_boundary_across_a_line_every_10_nm_would_add_uOhm_cm": {"r²SCAN": 599, "PBEsol": 352, "LAK": 743, "PBEsol+SOC": 1180}, "copper_calculated_likewise": {"boundary": "Σ5 (210)[001] symmetric tilt boundary", "specific_resistance_fOhm_m2": {"r²SCAN": 0.142, "PBEsol": 0.14, "LAK": 0.146}, "this_boundary's_over_that": {"r²SCAN": 420, "PBEsol": 250, "LAK": 510}}, "the_boundary": {"about": "In r²SCAN, for the clean boundary in the periodic bicrystal. A bond joins unlike atoms within 2.78 Å. An atom is disturbed if its neighbours lie, as a root mean square, over a tenth of the shortest bond from their places in either grain.", "lattice_constants_A": [2.937, 2.937, 2.885], "energy_J_m2": 1.628, "excess_volume_A3_per_A2": 0.28, "repeat's_area_A2": 11.3, "the_boundary's_plane_is": "no mirror or glide plane", "disturbed_atoms_per_nm2": 35.4, "net_bonds_missing_per_nm2": 8.9, "shortest_distances_A": {"bicrystal": {"N–N": 2.71, "N–Ta": 2.06, "Ta–Ta": 2.78}, "bulk": {"N–N": 2.88, "N–Ta": 2.23, "Ta–Ta": 2.88}}}, "its_electrons": {"method": "r²SCAN", "percent_reflected_at_0.15_eV_below_the_Fermi_level_at_it_and_0.15_eV_above": [44, 66, 81], "least_and_most_Bader_charge_e": {"between_the_crystals": {"Ta": [1.59, 1.77], "N": [-1.67, -1.66]}, "in_the_lower_crystal": {"N": -1.66, "Ta": 1.66}}}, "structure": {"repeat_in_the_plane_A": [[2.9365, 0.0, 0.0], [-1.4683, 3.8457, 0.0]], "lower_crystal": {"fills_the_heights_below_A": 4.148, "vectors_A": [[-2.9365, 0.0, 0.0], [-1.4683, -3.8457, 0.0], [1.4683, 1.6817, 1.9077]], "atoms_A": [["Ta", 0.734, 0.44, 4.943], ["N", 0.734, 0.479, 7.168]]}, "atoms_between_A": [["Ta", 0.734, 0.441, 4.943], ["N", 0.734, 2.644, 5.262], ["Ta", -0.734, 2.124, 6.851], ["N", 0.734, 0.482, 7.17], ["Ta", 0.734, 3.807, 8.76], ["N", -0.734, 2.165, 9.077], ["Ta", 0.734, 1.643, 10.667], ["N", 2.202, 0.005, 10.986], ["Ta", -0.734, 3.335, 12.579], ["N", 0.734, 1.687, 12.913], ["Ta", 2.202, 1.145, 14.52], ["N", -0.734, 3.454, 14.657], ["Ta", -0.734, 2.93, 16.653], ["N", 2.202, 0.792, 16.974], ["Ta", 0.734, 1.254, 18.554], ["N", -0.734, 2.897, 18.902], ["Ta", 0.734, 3.412, 20.478], ["N", 0.734, 1.208, 20.793], ["Ta", 2.202, 1.728, 22.384], ["N", 0.734, 3.37, 22.703], ["Ta", 0.734, 0.044, 24.293], ["N", 2.202, 1.687, 24.611], ["Ta", 0.734, 2.207, 26.202], ["N", 0.734, 0.004, 26.519]], "upper_crystal": {"fills_the_heights_above_A": 27.315, "vectors_A": [[2.9365, 0.0, 0.0], [1.4683, 3.8457, 0.0], [-1.4683, -1.6817, 1.9077]], "atoms_A": [["Ta", 0.734, 3.405, 20.479], ["N", 0.734, 3.366, 22.705]]}}, "notes_on_the_results": {"doubts": ["In r²SCAN, PBEsol, LAK and PBEsol+SOC: a crystal has few channels. ", "In PBEsol+SOC: the program warned of cutoff below recommended."]}, "run_times": ["r²SCAN relaxation between two leads, in our DFT code (40 atoms): 187 s on 16 vCPUs (Intel Xeon).", "r²SCAN transmission in our DFT code, in which at least one calculation stopped for want of memory (76 atoms): 613 s on 16 vCPUs (Intel Xeon).", "r²SCAN transmission in our DFT code (76 atoms): 72 s on one H100.", "PBEsol transmission in our DFT code, in which at least one calculation stopped for want of memory (76 atoms): 1,177 s on 16 vCPUs (Intel Xeon).", "PBEsol transmission in our DFT code (76 atoms): 55 s on one H100.", "LAK transmission in our DFT code, in which at least one calculation stopped for want of memory: 1,206 s on 16 vCPUs (Intel Xeon Platinum 8488C).", "LAK transmission in our DFT code (76 atoms): 63 s on one H100.", "PBEsol+SOC transmission in our DFT code, in which at least one calculation stopped for want of memory: 236 s on 32 vCPUs (AMD EPYC 9755).", "PBEsol+SOC transmission in our DFT code (76 atoms): 201 s on one H100."]}